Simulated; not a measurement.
{"material": "amorphous Sb₅S₇₃Te₂₂", "nominal_atomic_percent": {"S": 73.0, "Sb": 5.0, "Te": 22.0}, "how_its_cells_were_made": "A learned potential (a NEP) cooled 6 melts of about 100 atoms (starting temperature 1200 K) at 0.7 K/ps, under 0.3 GPa, and another, PET-MAD, annealed them. VASP, in r²SCAN+rVV10 without spin, then relaxed each glass's atoms and volume at 0 K. The melts were cooled under a load, which was chosen to bring six trial glasses near their measured densities. So fast a quench leaves more disorder than a real glass has, and the composition may really crystallise or unmix.", "cell": "Number 1 of 6. One cell's values scatter about the glass's.", "atoms_in_the_cell": {"S": 72, "Sb": 4, "Te": 22}, "structure": {"method": "A learned potential's quench, last relaxed in r²SCAN+rVV10 by our DFT code.", "cubic_cell_side_angstrom": 14.17, "positions_angstrom": {"S": [[6.6, 8.55, 8.9], [0.15, 5.99, 8.15], [10.63, 0.69, 12.27], [0.49, 11.56, 11.72], [12.49, 1.87, 6.7], [7.91, 1.33, 8.57], [4.53, 1.33, 13.02], [2.79, 11.15, 0.0], [13.4, 7.72, 8.86], [2.9, 4.54, 5.27], [0.01, 12.0, 1.41], [6.44, 9.4, 2.63], [10.86, 11.4, 13.56], [6.67, 12.04, 5.05], [13.49, 9.05, 7.33], [3.2, 8.74, 12.17], [10.37, 5.8, 11.55], [4.4, 9.59, 5.78], [6.33, 12.69, 0.38], [1.83, 7.82, 13.39], [8.73, 12.31, 8.47], [5.77, 1.59, 5.16], [3.62, 12.92, 3.4], [5.3, 6.17, 11.4], [13.48, 6.16, 0.63], [12.99, 10.28, 4.03], [4.24, 9.89, 13.53], [13.22, 2.55, 10.03], [4.26, 5.11, 12.79], [0.89, 10.38, 7.78], [0.12, 12.15, 7.14], [7.98, 12.6, 10.32], [11.72, 3.39, 1.19], [8.04, 13.98, 7.28], [9.24, 11.22, 0.61], [0.91, 5.0, 0.98], [2.95, 9.24, 2.67], [5.53, 6.36, 1.42], [8.68, 2.85, 2.41], [13.21, 5.15, 3.79], [11.21, 6.8, 6.01], [11.45, 11.84, 10.44], [13.65, 13.41, 8.69], [5.65, 4.8, 0.14], [3.29, 3.91, 3.37], [6.14, 4.83, 10.08], [3.51, 1.91, 0.6], [1.97, 0.59, 0.82], [14.02, 12.03, 3.44], [3.95, 12.75, 7.16], [10.94, 8.19, 0.04], [10.63, 5.4, 7.36], [10.38, 11.95, 5.9], [0.99, 2.8, 10.67], [2.57, 13.9, 10.32], [8.85, 4.94, 12.69], [1.28, 4.81, 11.0], [11.32, 10.05, 2.95], [6.22, 9.45, 10.74], [0.34, 1.5, 14.06], [9.25, 4.07, 6.6], [9.97, 8.88, 8.38], [2.84, 8.27, 6.03], [10.09, 8.58, 6.37], [13.1, 10.71, 10.55], [12.79, 6.73, 2.59], [8.42, 7.65, 9.06], [1.87, 5.7, 9.22], [11.66, 13.18, 8.75], [2.19, 11.92, 10.62], [6.56, 5.23, 4.37], [7.54, 11.42, 13.54]], "Sb": [[5.7, 3.13, 3.29], [2.87, 11.49, 5.26], [14.02, 2.9, 1.94], [5.95, 13.77, 3.61]], "Te": [[9.93, 8.11, 12.03], [9.53, 6.97, 1.6], [9.18, 11.32, 4.09], [2.66, 7.1, 3.88], [6.95, 4.89, 6.68], [10.76, 3.89, 3.36], [2.37, 0.34, 7.56], [1.85, 0.95, 4.7], [6.76, 0.81, 13.75], [11.76, 0.01, 2.75], [4.0, 2.52, 8.39], [5.77, 1.01, 9.78], [5.69, 11.75, 10.3], [0.7, 3.14, 5.92], [7.86, 8.75, 4.47], [11.75, 2.76, 11.98], [1.18, 9.54, 1.06], [10.88, 1.26, 5.18], [12.08, 13.49, 13.79], [9.1, 0.44, 2.2], [7.66, 3.36, 11.33], [7.16, 8.1, 0.66]]}}, "density": {"method": "The volume that VASP's r²SCAN+rVV10 gave after the learned potential's quench.", "known_error": "It was about 4% under the measured density in 32 chalcogenide glasses and films.", "g_per_cm3": 3.27}, "thermal_conductivity": {"method": "Calculated by the harmonic theory of Allen and Feldman, in r²SCAN+rVV10 without spin, by our plane-wave PAW DFT code. That relaxed the cell's atoms again at its volume, to 0.003 eV/Å, and found its force constants by perturbation theory, at 300 eV and Γ. They were interpolated to 4×4×4 wavevectors, with the long-ranged forces of the Born charges. A mode's diffusivity sums its couplings to the others by the heat flux, and we gave that sum's delta function a Gaussian's standard deviation of 0.49 meV, which is four spacings of the lower half of the modes. The modes have Bose–Einstein statistics, and the structure is frozen at every temperature. Anharmonicity, the long free paths of sound waves, any electrons' heat and a film's interfaces are left out.", "known_error": "It usually reads low, and it failed its check on changes. For about 35 chalcogenide glasses and films at room temperature, it gave a median of about 0.75 of the measured value, and 0.6 to 1.15 for eight in ten. Most bulk selenides read about 0.7, as did Ge₂Sb₂Te₅, the best-measured film, while one laboratory's films and two Te-rich glasses mostly read high. It followed the changes among bulk Ge–Ga–Se glasses, but among like tellurides it did worse than assuming none. Other temperatures are unchecked, and many such glasses soften or crystallise below 600 K.", "at_300_k_w_per_m_k": 0.145, "along_x_y_and_z_at_300_k_w_per_m_k": [0.144, 0.164, 0.126], "by_temperature_w_per_m_k": {"100 K": 0.133, "150 K": 0.139, "200 K": 0.142, "250 K": 0.144, "300 K": 0.145, "400 K": 0.146, "500 K": 0.146, "600 K": 0.146}}, "dielectric_response": {"method": "Perturbation theory in r²SCAN+rVV10 by our DFT code, on one shifted k-point, with the ions' part from the harmonic modes at Γ. One soft mode can dominate that part in a cell.", "known_error": "These weren't checked against measurements, and defect levels in a quenched cell's gap can inflate them. In 99 chalcogenide cells the electronic constant was a median 6% above that of a method in VASP, and the static one 9%.", "electronic_dielectric_constant": 7.58, "static_dielectric_constant": 12.8, "mean_born_charges_e": {"S": -0.52, "Sb": 2.63, "Te": 1.22}}, "run_times": ["r²SCAN+rVV10 relaxation, perturbation theory with a field and Allen–Feldman sums in our DFT code (98 atoms): 802 s on 16 vCPUs (AMD EPYC)."]}